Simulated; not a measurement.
{"formula": "TiPd3", "space_group": "P6_3/mmc", "property": "electric field gradients and quadrupole couplings", "method": {"name": "r²SCAN", "program": "our DFT code", "known_error": "In our tests on 74 crystals, 83 quadrupole couplings of various elements lay typically 10% from the measured ones, and within 25% four times in five, though small ones can be far off."}, "notes": ["The gradients are for atoms at rest. Vzz is the tensor's principal value of largest size. A coupling is the size of eQVzz/h, for the isotope's tabulated quadrupole moment Q (Stone, IAEA, INDC(NDS)-0833, 2021).", "The gradient at Pd is what is left of large parts that cancel. In our repeats of gradients over 0.3 × 10²¹ V/m² that passed our other checks, our DFT code's and VASP's sizes differed by over a quarter at 3 of 36 sites of Pd and 12 of 55 of Pt.", "The remaining notes are on the crystal's structure and ground state.", "A crystal with this formula and space group has been made, but this one began from another, predicted structure, and needn't have the same arrangement of atoms."], "caution": "Some of these results are doubtful; see the notes after them.", "values": {"sites": {"Ti": {"Vzz_1e21_V_per_m2": -2.0, "asymmetry": 0.0, "Vzz_axis": "along c", "isotope": "49Ti", "quadrupole_coupling_size_MHz": 11.9, "highest_NQR_line_MHz": 2.56}, "Pd": {"Vzz_1e21_V_per_m2": 6.29, "asymmetry": 0.05, "isotope": "105Pd", "quadrupole_coupling_size_MHz": 100, "highest_NQR_line_MHz": 30.1}}}, "structure": {"cell": {"a": 5.52, "c": 4.477}, "sites": [["Ti", "2c", "1/3", "2/3", 0.25], ["Pd", "6h", 0.8326, 0.6652, 0.25]], "relaxed_in": "r²SCAN", "starting_structure": "a calculated one from the Alexandria database"}, "ground_state": {"method": "r²SCAN", "program": "our DFT code", "energy_above_hull_meV_per_atom": 14, "magnetic_order": "none"}, "notes_on_the_results": {"notes": ["At Pd, a coarser mesh of k-points may change the gradient by up to a quarter, or by 0.04 × 10²¹ V/m² where it is small.", "The remaining notes are on the crystal's structure and ground state.", "The crystal lies 14 meV per atom above another structure of this formula, one from the Materials Project in space group P6_3/mmc too but with its atoms arranged differently."]}, "run_times": {"this_property": ["Our DFT code, r²SCAN single point with electric field gradients (8 atoms, 4,050 k-points): 31 s on 16 vCPUs (AMD EPYC).", "Our DFT code, r²SCAN single point with electric field gradients (8 atoms, 2,016 k-points): 26 s on 4 vCPUs (AMD EPYC).", "Together these used 10 vCPU-minutes."]}}